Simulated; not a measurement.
{"formula": "Eu2GeB2O8", "space_group": "Pbcn", "property": "orbital make-up of the electronic states", "method": {"name": "r²SCAN, with Löwdin's projections of the states", "program": "our DFT code", "known_error": "In our tests on 61 crystals, our DFT code and VASP agreed within 0.05 eV on a centre and 1 point on a share nine times in ten, but another choice of orbitals often changes a share by 10 to 60% of itself, and typically moves a centre by 0.1 eV, or by 0.3 for an early metal's d and 0.7 for a metal's p."}, "notes": ["Our DFT code projects the states on free atoms' orbitals, made orthogonal by Löwdin's method, and our own script averages over energy, so counts and shares are approximate.", "A shell's centre is the mean energy of the middle 80% of its filled states, over all its element's atoms, and its marks are the means around their 10% and 90% points. Its count includes its share of the bonds, so a formally empty shell has one too.", "What a shell has below the lowest energy that is counted, as in the 2s bands of N, O and F, is left out, so its count can be short.", "Energies are from the valence-band top, and states are counted down to −12 eV, or −17 for Ge 4s. A shell may have gaps between its marks, so its centre is a mean and needn't be a level. Weight in a distant band can pull a mark far out, and the centre too.", "The shares of the highest filled and the lowest empty state are means over any states that are degenerate with them. Those within 0.3 eV can differ, since a flatter band nearby can outweigh that state.", "The rest of the states lies in shells that aren't named, such as most elements' outer s, or in no orbital, as between the atoms. Most metals' empty p shells aren't projected on, so their neighbours' counts and shares take in part of that weight.", "The d shell of Eu is wide enough to take in part of the neighbours' states, so its weight in the filled states can be too high.", "These states are calculated without spin–orbit coupling, which would split Eu 4f.", "The remaining notes are on the crystal's structure and ground state.", "r²SCAN puts Eu's filled 4f levels too high, which narrows the gap of a compound of divalent Eu or closes it, and its volume can be 5% too small. It also binds trivalent Eu too weakly, by about 0.6 eV for each Eu atom beyond its usual error, in our test against measurement.", "Beside the open 4f shell of trivalent Ce, Eu or Yb, the gap in r²SCAN usually opens at the 4f levels, and was 4 to 8 times too narrow in our tests on five oxides.", "r²SCAN can choose the wrong magnetic order, or give one to a crystal that really has none."], "caution": "The crystal's structure or ground state is in some doubt; see the notes after the results.", "values": {"filled_shells": {"Eu 5d": {"electrons_per_atom": 1.1, "centre_eV": -3.13, "lower_mark_eV": -5.9, "upper_mark_eV": -1.3}, "Eu 4f": {"electrons_per_atom": 6.2, "centre_eV": -1.06, "lower_mark_eV": -1.9, "upper_mark_eV": -0.4}, "Ge 4s": {"electrons_per_atom": 0.6, "centre_eV": -7.58, "lower_mark_eV": -9.5, "upper_mark_eV": -4.9}, "Ge 4p": {"electrons_per_atom": 1.0, "centre_eV": -4.5, "lower_mark_eV": -6.7, "upper_mark_eV": -2.6}, "B 2p": {"electrons_per_atom": 1.0, "centre_eV": -5.57, "lower_mark_eV": -7.8, "upper_mark_eV": -3.2}, "O 2p": {"electrons_per_atom": 4.9, "centre_eV": -2.97, "lower_mark_eV": -6.6, "upper_mark_eV": -1.0}}, "shares_within_0.3_eV_of_the_valence_band_top_percent": {"Eu 4f": 55, "O 2p": 42, "Eu 5d": 1, "the rest": 2}, "shares_within_0.3_eV_of_the_conduction_band_bottom_percent": {"Eu 4f": 85, "O 2p": 13, "Eu 5d": 1, "the rest": 1}, "shares_of_the_highest_filled_state_percent": {"O 2p": 49, "Eu 4f": 47, "Eu 5d": 1, "the rest": 2}, "shares_of_the_lowest_empty_state_percent": {"Eu 4f": 89, "O 2p": 9, "the rest": 1}, "other_spins_edge_below_the_valence_band_top_eV": 0.6, "other_spins_edge_above_the_conduction_band_bottom_eV": 3.86, "top_and_bottom_have_opposite_spins": false}, "structure": {"cell": {"a": 13.538, "b": 4.449, "c": 9.417}, "sites": [["Eu", "8d", 0.1405, 0.036, 0.0273], ["Ge", "4c", 0, 0.5769, 0.25], ["B", "8d", 0.2007, 0.4681, 0.2954], ["O", "8d", 0.0049, 0.2036, 0.9012], ["O", "8d", 0.1064, 0.3457, 0.2339], ["O", "8d", 0.1938, 0.4624, 0.4481], ["O", "8d", 0.2172, 0.2221, 0.74]], "relaxed_in": "r²SCAN", "starting_structure": "a measured one from the Crystallography Open Database"}, "ground_state": {"method": "r²SCAN", "program": "our DFT code", "energy_above_hull_meV_per_atom": 9, "magnetic_order": "ferromagnetic"}, "notes_on_the_results": {"notes": ["The remaining notes are on the crystal's structure and ground state.", "Its Eu has a moment of about 6 μB, which marks it as trivalent, or nearly so. The real trivalent ion has no moment in its ground state, since its orbital moment, which is left out here, cancels its spin. r²SCAN also puts its one empty majority-spin 4f level at or just above the Fermi level, which closes any real gap or makes it far too narrow."]}, "run_times": {"this_property": ["Our DFT code, r²SCAN single point with density of states (52 atoms, 63 k-points, 312-point k-mesh for the density of states, spin-polarised): 6.9 min on 16 vCPUs (AMD EPYC)."]}}